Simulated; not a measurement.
{"formula": "IrCuZn", "space_group": "C2/m", "property": "plasma frequency and Fermi velocity", "method": {"name": "r²SCAN", "program": "The DFT code and BoltzTraP2 26.3.1", "known_error": "In our tests on 28 metals, its plasma frequencies missed the measured ones by 13% in the median and were mostly too high, most of all in the magnets Fe and FeSn, at 1.7 and 2.6 times the measured."}, "notes": ["BoltzTraP2 interpolated the bands from 2018 irreducible k-points. The sums over the Fermi surface are at 300 K, without spin–orbit coupling. The plasma frequency is Drude's, unscreened. All electrons are taken to have one mean free path λ, which isn't calculated. Correlations that make electrons heavier are left out."], "values": {"plasma_frequency_eV": 3.91, "rms_fermi_velocity_1e5_m_per_s": 4.61, "resistivity_times_mean_free_path_1e-16_ohm_m2": 16.1, "lowest_plasma_frequency_eV": 3.41, "highest_plasma_frequency_eV": 4.56, "resistivity_times_mean_free_path_along_best_axis_1e-16_ohm_m2": 12.0, "resistivity_times_mean_free_path_along_worst_axis_1e-16_ohm_m2": 20.2}, "structure": {"cell": {"a": 8.413, "b": 3.796, "c": 5.264, "beta": 110.54}, "sites": [["Ir", "4i", 0.163, 0, 0.0816], ["Cu", "4i", 0.4988, 0, 0.7457], ["Zn", "4i", 0.1691, 0, 0.5856]], "relaxed_in": "r²SCAN", "starting_structure": "a calculated one from the Alexandria database"}, "ground_state": {"method": "r²SCAN", "program": "dft", "energy_above_hull_meV_per_atom": 98, "magnetic_order": "none"}, "notes_on_the_results": {"notes": ["The plasma frequency is 4.56 eV along b, 3.66 at 11° from the normal to the ab plane and 3.41 at 11° from a, with a root mean square of 3.91. On their own k-mesh, these sums have 0.36 states per eV and atom at the Fermi level.", "The resistivity times λ is 12.0 × 10⁻¹⁶ Ω m² along b, 18.8 at 18° from [101] and 20.2 at 10° from [10−1], with a harmonic mean of 16.1."]}, "run_times": {"this_property": ["r²SCAN single point with band energies (6 atoms, 576 k-points, bands at 262 k-points): 23 s on 4 vCPUs (Intel Xeon).", "r²SCAN single point with band energies, 5 runs (6 atoms, 576 k-points): from 6 s (bands at 320 k-points) to 11 s (bands at 1,009 k-points) on 16 vCPUs (AMD EPYC), summing to 44 s.", "BoltzTraP2, band interpolation and Boltzmann transport, 3 runs (6 atoms, 5 bands): from 5 s (262 irreducible k-points) to 19 s (2,018 irreducible k-points) on 4 vCPUs (Intel Xeon), summing to 31 s.", "Together these used 15 vCPU-minutes."]}}